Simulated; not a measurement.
{"formula": "MgAl2O4", "space_group": "Cmcm", "property": "point defect", "of": {"defect": "Al vacancy"}, "method": {"name": "HSE06 supercell at one k-point, with the atoms held where r²SCAN left them after a search in PBEsol, and corrected for its size", "program": "VASP 6.6.1, with our DFT code for the band gap and the permittivities, and pydefect 0.10.1 for the correction", "known_error": "This sort of defect wasn't checked systematically, but donors' levels deeper than 0.1 eV were 0.3 eV from measured ones on average, and anion vacancies' 0.5 eV; it binds localised holes less deeply than our study in r²SCAN, by up to 2 eV in the widest gaps."}, "notes": ["Charges from +3 to −3 were calculated, in a supercell of 112 atoms whose images lie 10.7 Å apart. There, at one mean-value k-point, away from Γ, VASP relaxed 53 defect structures with PBEsol, and then, with r²SCAN, the best at each charge that the defect held. A relaxation stops, often at its first step in the second functional, once it is predicted to gain under 4 meV more in the first or 8 meV in the second, and that gain is counted. One that runs out of steps may have up to 50 meV left. The size correction (after Kumagai and Oba) uses a static permittivity of 11.5 to 18.4 by axis.", "At a charge of −1 or above, the vacancy's holes can bond the anions around it in many ways. So further starting structures brought those anions together, or moved one towards the empty site. The most promising new structures, if any, were also relaxed in r²SCAN, and count where it finds them clearly lower. A still lower one isn't ruled out.", "Only the nearest neighbours are listed, so longer bonds may be left out.", "The remaining notes are on the crystal's structure and ground state.", "The gap in r²SCAN is typically 20 to 30% too narrow, by our tests."], "caution": "Some of these results are doubtful; see the notes after them.", "structure": {"cell": {"a": 2.775, "b": 9.17, "c": 9.372}, "sites": [["Mg", "4c", 0, 0.1113, 0.25], ["Al", "8f", 0, 0.3656, 0.0731], ["O", "4a", 0, 0, 0], ["O", "4c", 0, 0.4518, 0.25], ["O", "8f", 0, 0.2699, 0.6101]], "relaxed_in": "r²SCAN", "starting_structure": "a calculated one from the Open Quantum Materials Database"}, "values": {"host_band_gap_eV": 7.12, "stable_charges": null, "transition_levels": [{"charges": "+1/-2", "above_valence_band_eV": null, "below_conduction_band_eV": null}, {"charges": "-2/-3", "above_valence_band_eV": 1.97, "below_conduction_band_eV": 5.15}]}, "ground_state": {"method": "r²SCAN", "program": "our DFT code", "energy_above_hull_meV_per_atom": 97, "magnetic_order": "none"}, "notes_on_the_results": {"notes": ["VASP then ran HSE06 on five of the defect's structures and on the perfect cell, with the atoms held. Those are the states that were stable in r²SCAN or might become so, and the hybrid hasn't tested any other charge. The valence-band top is the perfect cell's highest level, moved by r²SCAN's step from its k-point to the true top, and the gap of 7.1 eV is HSE06's by our DFT code.", "As the Fermi level rises through the gap, the defect's charge seems to go from +1 to −2, then −3. (+1/−2) isn't settled: at a charge of −1, a further hole may well be held like the one before it, but this method can't show by how much. Whatever that state's energy, the charges 0 and −2 cross 1.17 eV above the valence-band top and 5.94 eV below the conduction-band bottom. The charge of +1 may not be stable at all, since the state at a charge of −1 may lie lower. (−2/−3) lies 1.97 eV above the valence-band top and 5.15 eV below the conduction-band bottom.", "Counting from the valence-band top, the study from r²SCAN's energies, in the same gap, has (+1/−2) unsettled at 1.06 eV; (−2/−3) at 2.94 eV. That study's energy at a charge of −2 isn't plain r²SCAN's, whose self-interaction tends to spread a carrier. The trapped hole's energy is taken from its orbital, as calculated in the same structure without that carrier. Not all of that study's levels are settled.", "At a charge of −3, its 6 nearest O (at first 1.84 to 1.98 Å away) move about 0.15 Å outwards. At a charge of −2, with one unpaired electron and 80% of the atoms' spin on one O, its 6 nearest O (at first 1.84 to 1.98 Å away) move about 0.2 Å outwards. At a charge of +1, one O atom nearby moves 1.7 Å, into the empty site, and then has 2 O at 1.45 to 1.54 Å.", "At a charge of 0, HSE06 leaves a force of 1.4 eV/Å, net of any in the perfect cell, on an atom of a localised state that misses being stable by 0.22 eV, so that state might gain up to some tenths of an eV by relaxing. With self-interaction taken out, the study in r²SCAN traps a hole 2.94 eV from the valence-band top, at a charge of −2. Methods can differ by half an eV or more on such a carrier, even on one structure.", "These further numbers aren't settled. By HSE06's own states, at +3, +1, 0, −2 and −3, (+1/−2) lies 1.29 eV above the valence-band top.", "HSE06 often makes so wide a gap too narrow, by a few tenths of an eV or, in the widest, by over 2 eV, so levels may lie further from one edge or both than is given, and one just inside the true gap may be missed.", "The remaining notes are on the crystal's structure and ground state.", "The crystal lies 97 meV per atom above another structure of this formula, a measured one (COD 9005807) in space group Fd-3m."]}, "run_times": {"this_property": ["Our DFT code, r²SCAN single point (14 atoms, 80 k-points): 6 s on 4 vCPUs (AMD EPYC).", "Our DFT code, HSE06 single point with band energies (14 atoms, 40 k-points, bands at 3 k-points): 22 s on 16 vCPUs (AMD EPYC).", "Our DFT code, r²SCAN single point with band energies (14 atoms, 225 k-points, bands at 4 k-points): 14 s on 4 vCPUs (Intel Xeon).", "Our DFT code, r²SCAN DFPT Γ-point phonons, permittivity and Born charges with their ground state (14 atoms, 80 k-points, further k-points of its own for the field's response): 14 s on 16 vCPUs (AMD EPYC).", "pydefect, finite-size charge corrections, 68 runs: 1 to 4 s each on 4 vCPUs, summing to 2.8 min.", "Its runs, timed or not, include those on the perfect crystal, and the semilocal search for the defect's structures."]}}